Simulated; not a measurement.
{"formula": "BaGeO3", "space_group": "P2_12_12_1", "property": "orbital make-up of the electronic states", "method": {"name": "r²SCAN, with Löwdin's projections of the states", "program": "our DFT code", "known_error": "In our tests on 61 crystals, our DFT code and VASP agreed within 0.05 eV on a centre and 1 point on a share nine times in ten, but another choice of orbitals often changes a share by 10 to 60% of itself, and typically moves a centre by 0.1 eV, or by 0.3 for an early metal's d and 0.7 for a metal's p."}, "notes": ["Our DFT code projects the states on free atoms' orbitals, made orthogonal by Löwdin's method, and our own script averages over energy, so counts and shares are approximate.", "A shell's centre is the mean energy of the middle 80% of its filled states, over all its element's atoms, and its marks are the means around their 10% and 90% points. Its count includes its share of the bonds, so a formally empty shell has one too.", "What a shell has below the lowest energy that is counted, as in the 2s bands of N, O and F, is left out, so its count can be short.", "Energies are from the valence-band top, and states are counted down to −12 eV, or −17 for Ba 5p and Ge 4s. A shell may have gaps between its marks, so its centre is a mean and needn't be a level. Weight in a distant band can pull a mark far out, and the centre too.", "The shares of the highest filled and the lowest empty state are means over any states that are degenerate with them. Those within 0.3 eV can differ, since a flatter band nearby can outweigh that state.", "The empty d shell of Ba is projected on for the shares, and not for the counts.", "The d shell of Ba is wide enough to take in part of the neighbours' states, so its weight in the filled states can be too high.", "These states are calculated without spin–orbit coupling, which would split Ba 5p.", "The remaining notes are on the crystal's structure and ground state.", "A real form can lie above another if it is made at high pressure or temperature. DFT can also misrank two forms, as r²SCAN puts rutile above anatase, and hcp Co above bcc.", "The gap in r²SCAN is typically 20 to 30% too narrow, by our tests."], "caution": "Some of these results are doubtful; see the notes after them.", "values": {"filled_shells": {"Ba 5p": {"electrons_per_atom": 5.9, "centre_eV": -9.93, "lower_mark_eV": -10.1, "upper_mark_eV": -9.2}, "Ge 4s": {"electrons_per_atom": 0.6, "centre_eV": -6.34, "lower_mark_eV": -9.6, "upper_mark_eV": -3.9}, "Ge 4p": {"electrons_per_atom": 1.0, "centre_eV": -3.3, "lower_mark_eV": -6.0, "upper_mark_eV": -1.5}, "O 2p": {"electrons_per_atom": 5.1, "centre_eV": -1.54, "lower_mark_eV": -4.9, "upper_mark_eV": -0.2}}, "shares_within_0.3_eV_of_the_valence_band_top_percent": {"O 2p": 94, "Ba 5d": 2, "the rest": 4}, "shares_within_0.3_eV_of_the_conduction_band_bottom_percent": {"O 2p": 13, "Ge 4s": 13, "Ba 5d": 1, "Ge 4p": 1, "the rest": 72}, "shares_of_the_highest_filled_state_percent": {"O 2p": 97, "Ba 5d": 1, "the rest": 3}, "shares_of_the_lowest_empty_state_percent": {"Ge 4s": 12, "O 2p": 11, "the rest": 76}}, "structure": {"cell": {"a": 4.625, "b": 5.733, "c": 12.88}, "sites": [["Ba", "4a", 0.2239, 0.1832, 0.3606], ["Ge", "4a", 0.1745, 0.8072, 0.5761], ["O", "4a", 0.2096, 0.2864, 0.9491], ["O", "4a", 0.2371, 0.1025, 0.5884], ["O", "4a", 0.2446, 0.6154, 0.6757]], "relaxed_in": "r²SCAN", "starting_structure": "a calculated one from the Materials Project"}, "ground_state": {"method": "r²SCAN", "program": "our DFT code", "energy_above_hull_meV_per_atom": 15, "magnetic_order": "none"}, "notes_on_the_results": {"notes": ["The highest energy at which Ba 5p holds most of the states is −9.68 eV, and the next band begins 2.30 eV above that.", "The rest of the states lies in shells that aren't named, such as most elements' outer s, or in no orbital, as between the atoms. At the conduction-band bottom it is so large that the named shells are a poor description. Most metals' empty p shells aren't projected on, so their neighbours' counts and shares take in part of that weight.", "The remaining notes are on the crystal's structure and ground state.", "The crystal lies 15 meV per atom above another structure of this formula, one from OQMD in space group C2/c."]}, "run_times": {"this_property": ["Our DFT code, r²SCAN single point with density of states, 2 runs (20 atoms, 90 k-points, 600-point k-mesh for the density of states): 81 to 96 s each on 16 vCPUs (AMD EPYC).", "Of these, the runs added for the analysis of the shells used 26 vCPU-minutes.", "Of these, the runs added for the analysis of the band edges used 22 vCPU-minutes."]}}